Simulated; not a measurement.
{"formula": "La8CoRuPt2", "space_group": "P2/m", "property": "relaxed structure and formation energy", "method": {"name": "r²SCAN", "program": "our DFT code", "known_error": "On alloys and other crystals with few anions or none in our tests, it missed measured formation enthalpies by 0.05 eV per atom and volumes by 1.5% on average. Its competing phases and elements may have used any of our builds. Put on one zero, their energies agreed within 0.13 meV per atom in nine of ten, but about one magnetic run in fifty ended in another state."}, "notes": ["A learned potential took the relaxation's first steps, and DFT finished it. No distortion of lower symmetry was looked for, except any that an order of spins or orbitals brings, so the crystal may be unstable against one.", "The values with spin–orbit coupling rest on a further run, with no atom moved. All the others leave it out. In our tests on six compounds, our DFT code and VASP differed by 0.01 eV per atom on average in the coupling's effect on the formation energy.", "The hull is built from a list of measured and predicted phases of these elements, in the same method. Most of those were relaxed by a learned potential and then loosely by DFT, which in a few left the potential's cell as it was.", "In our tests the cohesive energies of 22 transition metals missed by 0.4 eV per atom on average, and a compound carries its elements' errors in proportion.", "The states at the Fermi level are averaged over about 0.1 eV.", "A label such as La1 counts that element's sites, in the structure's order.", "Our list of phases has no other structure of this formula, so none was compared.", "r²SCAN puts the magnetic metals Cr, Fe and Co too low in energy beside many of their compounds, so one that has been made can seem unstable, most of all where that element is among its competing phases. In our tests, the formation energies of CoSb, Co₂P, Zr₂Co, HfCo₂, FeGe, FeSi and Cr₃Si lay about 0.1 to 0.2 eV per atom above measured ones, but those of Pt's alloys with Cr or Fe (CrPt₃, FePt, FePt₃ and Fe₃Pt) lay about as far below."], "structure": {"cell": {"a": 6.58, "b": 8.572, "c": 6.935, "beta": 91.39}, "sites": [["La", "2m", 0.3605, 0, 0.2512], ["La", "2n", 0.3616, 0.5, 0.2518], ["La", "4o", 0.1387, 0.2444, 0.7824], ["Co", "1a", 0, 0, 0], ["Ru", "1b", 0, 0.5, 0], ["Pt", "2l", 0.5, 0.2495, 0.5]], "relaxed_in": "r²SCAN", "before_relaxation": {"source": "a calculated one from the Alexandria database", "space_group": "P2/m", "cell": {"a": 6.786, "b": 8.506, "c": 6.841, "beta": 91.06}, "sites": [["La", "2m", 0.3324, 0, 0.2504], ["La", "2n", 0.3395, 0.5, 0.2533], ["La", "4o", 0.1583, 0.2465, 0.7798], ["Co", "1a", 0, 0, 0], ["Ru", "1b", 0, 0.5, 0], ["Pt", "2l", 0.5, 0.2476, 0.5]]}}, "values": {"formation_energy_eV_per_atom": -0.484, "energy_above_hull_meV_per_atom": 80, "cohesive_energy_eV_per_atom": 4.97, "band_gap_eV": 0.0, "states_at_fermi_level_per_eV_per_atom": 0.78, "unenhanced_sommerfeld_coefficient_mJ_per_K2_per_mol_of_atoms": 1.83, "density_g_per_cm3": 7.05, "volume_Å3_per_atom": 32.59, "magnetic_order": "none", "formation_energy_with_spin_orbit_eV_per_atom": -0.472, "band_gap_with_spin_orbit_eV": 0.0, "states_at_fermi_level_with_spin_orbit_per_eV_per_atom": 0.78, "dimensions_of_bonding": 3, "is_polar": false, "nearest_neighbours_Å": {"La–Co": 2.75, "La–Ru": 2.82, "La–Pt": 2.88}, "neighbours": {"La1": "2 Pt at 2.88 Å, 1 Co at 2.91 Å and 6 La at 3.87 to 3.98 Å", "La2": "2 Pt at 2.89 Å, 1 Ru at 2.92 Å and 6 La (1 at 3.86, 4 at 3.96 and 1 at 3.98 Å)", "La3": "1 Co at 2.75 Å, 1 Ru at 2.82 Å, 1 Pt at 3.12 Å and 5 La at 3.57 to 3.96 Å", "Co": "6 La (4 at 2.75 and 2 at 2.91 Å) [octahedron, angles 81 to 99°]", "Ru": "6 La (4 at 2.82 and 2 at 2.92 Å) [octahedron, angles 78 to 102°]", "Pt": "6 La (2 at 2.88, 2 at 2.89 and 2 at 3.12 Å) [octahedron, angles 81 to 99°]"}, "lowest_mixture_of_other_formulas": [{"formula": "La7Pt3", "space_group": "P6_3mc", "share_of_atoms": 0.556, "formation_energy_eV_per_atom": -0.844, "structure_is_from": "the Materials Project"}, {"formula": "La2Ru", "space_group": "Pnma", "share_of_atoms": 0.208, "formation_energy_eV_per_atom": -0.319, "structure_is_from": "OQMD"}, {"formula": "LaCo", "space_group": "P6_3/mmc", "share_of_atoms": 0.167, "formation_energy_eV_per_atom": -0.07, "structure_is_from": "our own calculations"}, {"formula": "La4Ru", "space_group": "I4_1/amd", "share_of_atoms": 0.069, "formation_energy_eV_per_atom": -0.244, "structure_is_from": "Alexandria"}], "energy_above_that_mixture_meV_per_atom": 80}, "notes_on_the_results": {"notes": ["The formation energy is relative to double hcp La, ferromagnetic fcc Co (lower in r²SCAN than its usual form), hcp Ru and fcc Pt.", "No lower state came from starting with parallel spins."]}, "run_times": {"relaxation_and_ground_state": ["The learned potential PET-OMat, first guess at the structure, which DFT may not use (12 atoms): 9 s on 4 vCPUs (AMD EPYC).", "Our DFT code, r²SCAN single point, 2 runs (12 atoms): 21 s (90 k-points, light settings) and 87 s (36 k-points, spin-polarised) on 4 vCPUs (AMD EPYC).", "Our DFT code, r²SCAN single point, 3 runs (12 atoms): from 17 s to 28 s (both of those: 90 k-points, spin-polarised, light settings) on 16 vCPUs (AMD EPYC), summing to 71 s.", "Our DFT code, r²SCAN relaxation (12 atoms, 96 k-points, 11 steps): 35 s on 16 vCPUs (AMD EPYC).", "Our DFT code, r²SCAN single point with band energies (12 atoms, 108 k-points, bands at 204 k-points): 28 s on 16 vCPUs (AMD EPYC).", "Our DFT code, r²SCAN single point with density of states (12 atoms, 54 k-points, 432-point k-mesh for the density of states): 14 s on 16 vCPUs (AMD EPYC).", "Our DFT code, r²SCAN+SOC single point with density of states (12 atoms, 54 k-points, 432-point k-mesh for the density of states): 2.5 min on 16 vCPUs (AMD EPYC).", "Together these used 87 vCPU-minutes."]}}